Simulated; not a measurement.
{"formula": "Ti8C5", "space_group": "R-3m", "property": "lattice thermal conductivity", "of": {"temperature_K": 300}, "method": {"name": "the phonons' Boltzmann equation with three-phonon, four-phonon and isotope scattering but none by electrons, and wave-like tunnelling between branches, on forces from r²SCAN", "program": "The DFT code, phono3py 4.13 and FourPhonon 1.3, with our own scripts for the force constants", "known_error": "In our test on six metals, against the lattice's part in published calculations that have the electrons' scattering, three came within 15% and three were about 2 to 4 times too high, and four carbides and nitrides that we checked for their high values were 4 to 9 times too high."}, "notes": ["The conductivity is a mean over directions, for the perfect lattice as it is at 0 K, whether or not that survives to this temperature.", "The force constants were fitted to the forces in 88 randomly displaced supercells, without the long-range forces of Born charges, which need a gap.", "In r²SCAN the crystal has no gap, or one of under 0.1 eV. Heat that electrons carry, which is most of a good metal's, is left out, and so is their scattering of phonons. In our test, InAs, InSb and black phosphorus, whose calculated gaps are under 0.1 eV, came within 13% of their measured conductivities. Cu, TiC and θ-TaN came within 15% of the lattice's part in published calculations that have that scattering, but W was 4 times as high. Al was about 2 to 3.5 times as high as published even without it. TiN, HfN, TaC and NbC, which were checked for their high values, were 4 to 9 times as high as published lattice parts.", "The strongest bonds set the cubic forces' share, which says little of a loosely held atom.", "The carriers' medians are weighted by the heat that each mode carries, and that of the free path needn't be the product of the other two. These medians follow whichever modes still carry the heat, so more scattering can raise them.", "Branches are counted from the lowest at each wavevector.", "The phonons' mesh has 729 wavevectors, and a listed mode's share of the heat is that of all its equivalent wavevectors together. The modes nearest Γ also stand for the longer waves that the mesh misses, so their shares, and those of the lowest frequencies, depend on the mesh.", "The grains' walls are taken to scatter every phonon.", "The heat capacity and the diffusivity too are the vibrations' alone.", "The supercells' electrons are smeared by 0.2 eV, which weakens any anomaly that comes from the Fermi surface.", "Wavevectors q are in the reciprocal axes of the conventional cell."], "caution": "Some of these results are doubtful; see the notes after them.", "values": {"conductivity_W_per_m_K": 42, "conductivity_by_axis_W_per_m_K": {"a": 48, "b": 48, "c": 29}, "isotopically_pure_conductivity_W_per_m_K": 45, "conductivity_in_100_nm_grains_W_per_m_K": 18, "lattice_thermal_diffusivity_mm2_per_s": 17, "isochoric_heat_capacity_MJ_per_m3_K": 2.46, "heat_carriers": {"median_free_path_nm": 130, "median_speed_km_per_s": 4.6, "median_lifetime_ps": 27, "percent_of_heat_capacity_that_carries_half_the_heat": 1.7}, "frequency_below_which_heat_is_carried_cm-1": {"50%": 132, "90%": 208}, "percent_of_heat_by_frequency_cm-1": {"0 to 50": 8, "50 to 75": 17, "75 to 100": 10, "100 to 125": 11, "125 to 150": 18, "150 to 175": 16, "175 to 200": 7, "200 to 225": 8, "over 225": 4}, "percent_of_heat_by_branch": {"1": 21, "2": 33, "3": 31, "4": 5, "5": 4, "6": 2, "7 to 39": 4}, "modes_that_carry_the_most_heat": [{"branch": 3, "at": "q = (1/9, 0, 0)", "equivalent_wavevectors": 6, "frequency_cm-1": 63, "speed_km_per_s": 8.9, "lifetime_ps": 81, "percent_of_heat": 5.5}, {"branch": 2, "at": "q = (1/9, 0, 0)", "equivalent_wavevectors": 6, "frequency_cm-1": 39, "speed_km_per_s": 5.5, "lifetime_ps": 120, "percent_of_heat": 3.1}, {"branch": 3, "at": "q = (1/9, 0, 1/3)", "equivalent_wavevectors": 6, "frequency_cm-1": 84, "speed_km_per_s": 7.8, "lifetime_ps": 57, "percent_of_heat": 2.8}, {"branch": 1, "at": "q = (1/9, 0, 0)", "equivalent_wavevectors": 6, "frequency_cm-1": 32, "speed_km_per_s": 4.6, "lifetime_ps": 110, "percent_of_heat": 2.1}, {"branch": 2, "at": "q = (0, 1/9, 1/3)", "equivalent_wavevectors": 6, "frequency_cm-1": 54, "speed_km_per_s": 5.2, "lifetime_ps": 81, "percent_of_heat": 1.8}, {"branch": 2, "at": "q = (1/9, 0, 1/3)", "equivalent_wavevectors": 6, "frequency_cm-1": 55, "speed_km_per_s": 5.2, "lifetime_ps": 78, "percent_of_heat": 1.8}, {"branch": 3, "at": "q = (0, 0, 1/3)", "equivalent_wavevectors": 2, "frequency_cm-1": 62, "speed_km_per_s": 8.1, "lifetime_ps": 72, "percent_of_heat": 1.6}, {"branch": 3, "at": "q = (2/9, 1/9, 0)", "equivalent_wavevectors": 12, "frequency_cm-1": 156, "speed_km_per_s": 7.0, "lifetime_ps": 30, "percent_of_heat": 1.6}], "heat_capacity_weighted_anharmonic_linewidth_percent_of_frequency": 0.44, "cubic_forces_at_classical_thermal_displacements_percent_of_harmonic": 12, "four_phonon_percent_of_heat_carrying_phonons_scattering": 1, "tunnelling_percent_of_conductivity": 0}, "structure": {"cell": {"a": 6.121, "c": 14.852}, "sites": [["Ti", "6c", 0, 0, 0.2442], ["Ti", "18h", 0.162, 0.838, 0.0877], ["C", "3a", 0, 0, 0], ["C", "3b", 0, 0, 0.5], ["C", "9d", 0.5, 0, 0.5]], "relaxed_in": "r²SCAN", "starting_structure": "a calculated one from the Materials Project"}, "ground_state": {"method": "r²SCAN", "program": "dft", "energy_above_hull_meV_per_atom": 21, "magnetic_order": "none"}, "notes_on_the_results": {"notes": ["Its phonons live so long that scattering by electrons, which is left out, may well dominate. So the conductivity may be several times too high, and fall too fast with temperature.", "The conductivity would be 1% higher without four-phonon scattering, and unchanged in the relaxation-time approximation.", "Our own correction for the longest sound waves, which phono3py's mesh samples poorly, gives 10% of the conductivity.", "A separate calculation of its harmonic spectrum, by frozen waves, found no imaginary mode at its own wavevectors.", "The remaining notes are on the crystal's structure and ground state.", "Learned potentials relaxed some other structures of this formula and put them higher, and DFT didn't calculate them, so one may still be lower."]}, "run_times": {"this_property": ["Drawing of randomly displaced supercells: 2 s on 4 vCPUs (AMD EPYC).", "r²SCAN single point, 92 runs: from 21 s (39 atoms, 36 k-points) to 2.5 min (65 atoms, 72 k-points) on 16 vCPUs, summing to 75 min.", "phono3py and FourPhonon, phonon Boltzmann transport with three-phonon scattering and randomly sampled four-phonon processes, after a fit of force constants to given forces (13 atoms, 729 three-phonon q-points): 3.7 min on 16 vCPUs (AMD EPYC).", "Together these used 21 vCPU-hours."]}}